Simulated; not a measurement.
{"formula": "Sr2InIrO6", "space_group": "C2/m", "property": "band gap", "method": {"name": "HSE06, without phonons or spin–orbit coupling", "program": "dft", "known_error": "In our one test on a magnet of a 4d or 5d metal HSE06's gap was about 2 eV wider than the measured one, and in 44 magnetic insulators of 3d metals it missed by 0.7 eV on average."}, "notes": ["Whether the gap is direct is judged in the zone of the magnetic cell, which is 4 times as large as the crystal's primitive cell and folds its bands.", "Spin–orbit coupling, which is left out, may change this gap.", "An atomic sphere holds only a third to three quarters of a 4d or 5d ion's spin.", "The remaining notes are on the crystal's structure and ground state.", "The magnetic orders were compared without spin–orbit coupling, which is strong on Ir, and can change which is lowest.", "r²SCAN can choose the wrong magnetic order, or give one to a crystal that really has none."], "caution": "Some of these results are doubtful; see the notes after them.", "structure": {"cell": {"a": 9.835, "b": 5.653, "c": 5.772, "beta": 125.06}, "sites": [["Sr", "4i", 0.2481, 0, 0.7414], ["In", "2a", 0, 0, 0], ["Ir", "2d", 0, 0.5, 0.5], ["O", "4i", 0.2595, 0, 0.1804], ["O", "8j", 0.044, 0.2583, 0.3083]], "relaxed_in": "r²SCAN", "starting_structure": "a calculated one, made by putting other elements into a structure from the Materials Project or the Crystallography Open Database and relaxing it with the learned potential PET-OMat"}, "values": {"band_gap_eV": 1.39, "gap_type": "indirect", "least_direct_gap_eV": 1.42, "band_gap_with_spin_orbit_eV": null, "sizes_of_the_largest_moments_within_atomic_spheres_μB": {"Ir": 0.9, "O": 0.17}}, "ground_state": {"method": "r²SCAN", "program": "dft", "energy_above_hull_meV_per_atom": 11, "band_gap_eV": 0.18, "band_gap_with_spin_orbit_eV": 0.2, "magnetic_order": "antiferromagnetic"}, "notes_on_the_results": {"notes": ["HSE06 can hold up moments and open a false gap in a compound of a 4d or 5d metal that is really a metal, as many ruthenates and molybdates are.", "HSE06 with spin–orbit coupling isn't set up here for magnets. The change that the coupling makes in r²SCAN would leave a gap of 1.41 eV, but what it does to this partly filled shell there needn't hold in HSE06.", "The remaining notes are on the crystal's structure and ground state.", "In its magnetic order, a distortion strains the crystal by up to 0.6% and shifts atoms by up to 0.04 Å, which is averaged out in the structure that is given.", "The ground state's band edges weren't searched for again with spin–orbit coupling, so its gap with that may be too wide.", "By the formula's charges, its Ir has four 5d electrons, and in an octahedron spin–orbit coupling usually leaves such an ion with no moment (J = 0). So the real crystal may well have no moments on Ir, and no order of them. In our tests K₂OsBr₆ and Ba₂YIrO₆ kept their moments even with the coupling, though both are really non-magnetic (Warzanowski et al., doi:10.1103/PhysRevB.108.125120, 2023; and Hammerath et al., arXiv:1707.06027, 2017)."]}, "run_times": {"this_property": ["HSE06 single point with band energies, 2 runs (40 atoms, 16 k-points, spin-polarised): 1.7 min (bands at 7 k-points) and 1.9 min (bands at 5 k-points) on 32 vCPUs (AMD EPYC)."]}}